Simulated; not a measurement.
{"formula": "YHf2Zn6", "space_group": "P6/mmm", "property": "orbital make-up of the electronic states", "method": {"name": "r²SCAN, with Löwdin's projections of the states", "program": "our DFT code", "known_error": "In our tests on 61 crystals, our DFT code and VASP agreed within 0.05 eV on a centre and 1 point on a share nine times in ten, but another choice of orbitals often changes a share by 10 to 60% of itself, and typically moves a centre by 0.1 eV, or by 0.3 for an early metal's d and 0.7 for a metal's p."}, "notes": ["Our DFT code projects the states on free atoms' orbitals, made orthogonal by Löwdin's method, and our own script averages over energy, so counts and shares are approximate.", "A shell's centre is the mean energy of the middle 80% of its filled states, over all its element's atoms, and its marks are the means around their 10% and 90% points. Its count includes its share of the bonds, so a formally empty shell has one too.", "In our tests against measurement (in arXiv:1505.05245 and arXiv:2007.11150), r²SCAN put the d states of Zn and Cd 1.6 to 3.2 eV too high.", "Energies are from the Fermi level, and states are counted down to −17 eV. A shell may have gaps between its marks, so its centre is a mean and needn't be a level. Weight in a distant band can pull a mark far out, and the centre too.", "Densities of states are of both spins, and are converged to about 5%, except beside narrow peaks and in dips. Those at the Fermi level are averaged over about 0.1 eV, so beside a steep edge they take in its tail.", "The rest of the states lies in shells that aren't named, such as most elements' outer s, or in no orbital, as between the atoms. Most metals' empty p shells aren't projected on, so their neighbours' counts and shares take in part of that weight.", "The d shell of Y is wide enough to take in part of the neighbours' states, so its weight in the filled states and at the Fermi level can be too high.", "These states are calculated without spin–orbit coupling, which would split Hf 5d."], "values": {"filled_shells": {"Y 4d": {"electrons_per_atom": 2.8, "centre_eV": -2.15, "lower_mark_eV": -6.1, "upper_mark_eV": -0.3}, "Hf 5d": {"electrons_per_atom": 3.7, "centre_eV": -1.86, "lower_mark_eV": -5.8, "upper_mark_eV": -0.2}, "Zn 3d": {"electrons_per_atom": 9.9, "centre_eV": -7.31, "lower_mark_eV": -7.8, "upper_mark_eV": -6.8}}, "states_at_the_fermi_level_per_eV_per_atom": 0.45, "mean_states_per_eV_per_atom_in_ranges_from_the_fermi_level": {"−1.5 to 0 eV": 0.62, "−0.3 to 0 eV": 0.62, "0 to 0.3 eV": 0.49, "0 to 1.5 eV": 0.39}, "shares_at_the_fermi_level_percent": {"Hf 5d": 50, "Y 4d": 21, "Zn 3d": 2, "the rest": 27}, "states_at_the_fermi_level_per_eV_per_atom_of_its_element": {"Y 4d": 0.86, "Hf 5d": 1.01, "Zn 3d": 0.015}}, "structure": {"cell": {"a": 7.491, "c": 3.229}, "sites": [["Y", "1a", 0, 0, 0], ["Hf", "2c", "1/3", "2/3", 0], ["Zn", "6k", 0.3388, 0, 0.5]], "relaxed_in": "r²SCAN", "starting_structure": "a calculated one from the Alexandria database"}, "ground_state": {"method": "r²SCAN", "program": "our DFT code", "energy_above_hull_meV_per_atom": 40, "magnetic_order": "none"}, "notes_on_the_results": {"notes": ["Within 1.5 eV of the Fermi level the density of states, per eV and atom and averaged over about 0.1 eV, is highest (0.80) at −0.35 eV. It stays above half of that from −1.83 to +0.58 eV, which reaches beyond those 1.5 eV. Within 1.5 eV of the Fermi level it is lowest (0.25) at +1.35 eV."]}, "run_times": {"this_property": ["Our DFT code, r²SCAN single point with density of states (9 atoms, 396 k-points, 2,000-point k-mesh for the density of states): 41 s on 4 vCPUs (AMD EPYC)."]}}